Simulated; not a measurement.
{"formula": "Sr2PdAu3Al4", "space_group": "P-4m2", "property": "electron–phonon coupling and superconductivity", "method": {"name": "Harmonic phonons and their coupling to the electrons by linear response in PBEsol, with spin–orbit coupling, and then the isotropic Eliashberg equations, with an assumed μ* of 0.13, the conventional value (arXiv:cond-mat/9604124), which we take at the phonons' root mean square energy", "program": "dft", "known_error": "In our tests on 11 heavy superconductors it gave 0.4 to 3.4 times the measured transition temperatures, and typically 0.8 times."}, "notes": ["The mesh of phonons stands for a supercell 13 Å wide. The electrons' smearing of 0.4 eV, with which the phonons were calculated, can hide a weak charge-density wave. For the sums over the Fermi surface, the phonons and their coupling were interpolated onto a much denser mesh.", "Spin fluctuations are left out, and if they are strong here they would lower the transition, or remove it.", "Our own script gets the gap at 0 K, which is Δ and not 2Δ, from the isotropic transition by Mitrović's fit, the coherence length from that gap, and the penetration depth from λ and the plasma energy, as means over directions for a crystal without defects.", "It's in PBEsol since we don't run r²SCAN's linear response with spin–orbit coupling."], "caution": "Some of these results are doubtful; see the notes after them.", "values": {"electron_phonon_coupling_lambda": 0.5, "lambda_by_the_element_that_moves": {"Sr": 0.07, "Pd": 0.07, "Au": 0.24, "Al": 0.12}, "three_lowest_branches_share_of_lambda_percent": 35, "most_strongly_coupled_share_of_the_zone_that_gives_half_of_lambda_percent": 43, "superconducting_temperature_K": 0.63, "superconducting_temperature_at_other_mu_star_K": {"0.10": 1.1, "0.16": 0.33}, "superconducting_temperature_anisotropic_K": 0.7, "superconducting_temperature_by_mcmillans_formula_K": 0.79, "superconducting_temperature_by_allen_and_dynes_formula_K": 0.81, "superconducting_gap_meV": 0.095, "london_penetration_depth_nm": 55, "coherence_length_nm": 800, "sommerfeld_coefficient_with_phonon_enhancement_mJ_per_K2_per_mol_of_formula_units": 18, "states_of_both_spins_at_fermi_level_per_eV_per_atom": 0.51, "plasma_energy_eV": 4.4, "root_mean_square_fermi_speed_1e6_m_per_s": 0.55, "coupling_weighted_logarithmic_mean_phonon_energy_meV": 9.3, "coupling_weighted_root_mean_square_phonon_energy_meV": 16, "lambda_times_mean_square_phonon_energy_meV2": 130, "phonon_energy_below_which_half_of_lambda_lies_meV": 8.4, "highest_phonon_energy_meV": 36}, "structure": {"cell": {"a": 4.484, "c": 10.405}, "sites": [["Sr", "2g", 0, 0.5, 0.2461], ["Pd", "1a", 0, 0, 0], ["Au", "1b", 0.5, 0.5, 0], ["Au", "2g", 0, 0.5, 0.632], ["Al", "1c", 0.5, 0.5, 0.5], ["Al", "1d", 0, 0, 0.5], ["Al", "2g", 0, 0.5, 0.8826]], "relaxed_in": "r²SCAN", "starting_structure": "a calculated one from the Alexandria database"}, "ground_state": {"method": "r²SCAN", "program": "dft", "energy_above_hull_meV_per_atom": 16, "magnetic_order": "none"}, "notes_on_the_results": {"notes": ["The values aren't for the structure given, but for the one to which it relaxes again in PBEsol without spin–orbit coupling, where its volume is 2.0% smaller.", "The anisotropic transition temperature is from equations that let the gap vary over the Fermi surface, and follow the density of states away from the Fermi level. At a quarter of that temperature, the middle 90% of the states at the Fermi level have gaps of 0.089 to 0.132 meV, a spread of 42% of their mean. With a transition under 1 K, that spread is unsure, and isn't among the values.", "With an eighth of the points on the mesh for the Fermi surface, λ comes out within 1%, and the transition within 0.1 K. The full mesh's density of states is within 3% of the converged one. The phonons' own mesh wasn't refined. At q = (0, 0, 0.5), q = (0.5, 0, 0.5) and q = (0.5, 0.5, 0.5) in the reciprocal axes of the cell that is given, where a distortion would double the primitive cell, the phonons are merely interpolated, so an instability there could be missed."]}, "run_times": {"this_property": ["PBEsol single point, 2 runs (10 atoms): 7 s (75 k-points) and 21 s (432 k-points) on 4 vCPUs (Intel Xeon).", "PBEsol relaxation (10 atoms, 196 k-points, 6 steps): 24 s on 4 vCPUs (Intel Xeon).", "PBEsol+SOC DFPT electron–phonon coupling with its ground state, Boltzmann resistivity and Eliashberg equations (10 atoms, 216 k-points, 8-point q-mesh, 4,096-point fine k- and q-mesh): 1.9 h on 60 vCPUs (Intel Xeon).", "Together these used 114 vCPU-hours."]}}